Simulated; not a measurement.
{"formula": "MnPS3", "space_group": "P2_1/c", "property": "effective masses", "method": {"name": "r²SCAN without spin–orbit coupling or phonons, as the bare bands' conductivity masses, averaged over each edge's carriers at 300 K", "program": "The DFT code and BoltzTraP2 26.3.1", "known_error": "We have no test on magnets or on bands as narrow as its holes', whose masses depend strongly on the functional, and whose real carriers often hop as small polarons."}, "notes": ["A carrier's mass is the harmonic mean over directions.", "The distance to the next band is the least at one k-point, among the states within 0.1 eV of the edge.", "The moments are held in their order, which a real crystal may have lost at 300 K. Another order, even of nearly the same energy, can halve or double a heavy mass.", "Coordinates of k are in the reciprocal axes of the conventional cell.", "The remaining notes are on the crystal's structure and ground state.", "r²SCAN can choose the wrong magnetic order, or give one to a crystal that really has none."], "caution": "The crystal's structure or ground state is in some doubt; see the notes after the results.", "structure": {"cell": {"a": 6.437, "b": 5.841, "c": 12.31, "beta": 115.16}, "sites": [["Mn", "4e", 0.1909, 0.0148, 0.1664], ["P", "4e", 0.3465, 0.5668, 0.4213], ["S", "4e", 0.1509, 0.2032, 0.8301], ["S", "4e", 0.1625, 0.746, 0.4912], ["S", "4e", 0.4891, 0.7374, 0.8342]], "relaxed_in": "r²SCAN", "starting_structure": "a calculated one from the Open Quantum Materials Database"}, "values": {"electron_mass_mₑ": 2.0, "electron_masses_by_direction_mₑ": {"at 5° from c": 0.96, "at 5° from the normal to the bc plane": 3.5, "along b": 6.2}, "electron_density_of_states_mass_mₑ": 3.0, "effective_density_of_conduction_states_at_300_K_per_cm3": 1.3e+20, "conduction_bottom_at": "zone-boundary point k = (0.5, 0, 0)", "distance_to_the_next_conduction_band_of_its_spin_eV": 0.09, "hole_mass_mₑ": 3.3, "hole_masses_by_direction_mₑ": {"along a": 2.2, "along b": 2.6, "normal to the ab plane": 15}, "hole_density_of_states_mass_mₑ": 4.0, "effective_density_of_valence_states_at_300_K_per_cm3": 2e+20, "valence_top_at": "zone-boundary point k = (0, 0.5, 0)", "distance_to_the_next_valence_band_of_its_spin_eV": 0.0}, "ground_state": {"method": "r²SCAN", "program": "dft", "energy_above_hull_meV_per_atom": 40, "magnetic_order": "antiferromagnetic"}, "notes_on_the_results": {"notes": ["The remaining notes are on the crystal's structure and ground state.", "The crystal lies 40 meV per atom above another structure of this formula, one from the Materials Project in space group C2/m.", "Without a U, the gap in r²SCAN of a compound with moments on an open d shell can be several times too narrow."]}, "run_times": {"this_property": ["r²SCAN single point with band energies, 5 runs (20 atoms, 100 k-points, spin-polarised): from 33 s (bands at 44 k-points) to 1.9 min (bands at 320 k-points) on 16 vCPUs, summing to 6.4 min.", "BoltzTraP2, band interpolation and Boltzmann transport (20 atoms, 16 bands, 537 irreducible k-points): 10 s on 4 vCPUs (AMD EPYC).", "Together these used 1.7 vCPU-hours."]}}